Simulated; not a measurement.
{"formula": "V3O6(AsO4)", "space_group": "P-4m2", "property": "orbital make-up of the electronic states", "method": {"name": "r²SCAN+rVV10, with Löwdin's projections of the states", "program": "our DFT code", "known_error": "In our tests on 61 crystals, our DFT code and VASP agreed within 0.05 eV on a centre and 1 point on a share nine times in ten, but another choice of orbitals often changes a share by 10 to 60% of itself, and typically moves a centre by 0.1 eV, or by 0.3 for an early metal's d and 0.7 for a metal's p."}, "notes": ["Our DFT code projects the states on free atoms' orbitals, made orthogonal by Löwdin's method, and our own script averages over energy, so counts and shares are approximate.", "A shell's centre is the mean energy of the middle 80% of its filled states, over all its element's atoms, and its marks are the means around their 10% and 90% points. Its count includes its share of the bonds, so a formally empty shell has one too.", "What a shell has below the lowest energy that is counted, as in the 2s bands of N, O and F, is left out, so its count can be short.", "Energies are from the valence-band top, and states are counted down to −12 eV, or −17 for As 4s. A shell may have gaps between its marks, so its centre is a mean and needn't be a level. Weight in a distant band can pull a mark far out, and the centre too.", "The shares of the highest filled and the lowest empty state are means over any states that are degenerate with them. Those within 0.3 eV can differ, since a flatter band nearby can outweigh that state.", "The rest of the states lies in shells that aren't named, such as most elements' outer s, or in no orbital, as between the atoms. Most metals' empty p shells aren't projected on, so their neighbours' counts and shares take in part of that weight.", "The remaining notes are on the crystal's structure and ground state.", "The gap in r²SCAN+rVV10 is typically 20 to 30% too narrow, by our tests."], "values": {"filled_shells": {"V 3d": {"electrons_per_atom": 2.9, "centre_eV": -3.9, "lower_mark_eV": -5.2, "upper_mark_eV": -2.1}, "As 4s": {"electrons_per_atom": 0.5, "centre_eV": -8.98, "lower_mark_eV": -9.1, "upper_mark_eV": -7.9}, "As 4p": {"electrons_per_atom": 1.1, "centre_eV": -5.22, "lower_mark_eV": -6.1, "upper_mark_eV": -2.4}, "O 2p": {"electrons_per_atom": 4.7, "centre_eV": -2.86, "lower_mark_eV": -5.3, "upper_mark_eV": -0.9}}, "shares_within_0.3_eV_of_the_valence_band_top_percent": {"O 2p": 99, "the rest": 1}, "shares_within_0.3_eV_of_the_conduction_band_bottom_percent": {"V 3d": 79, "O 2p": 18, "As 4p": 1, "the rest": 2}, "shares_of_the_highest_filled_state_percent": {"O 2p": 99}, "shares_of_the_lowest_empty_state_percent": {"V 3d": 84, "O 2p": 14, "the rest": 1}}, "structure": {"cell": {"a": 6.43, "c": 4.169}, "sites": [["V", "1a", 0, 0, 0], ["V", "2g", 0, 0.5, 0.1358], ["As", "1b", 0.5, 0.5, 0], ["O", "2g", 0, 0.5, 0.7573], ["O", "4j", 0.2169, 0, 0.7646], ["O", "4k", 0.2869, 0.5, 0.2358]], "relaxed_in": "r²SCAN+rVV10", "starting_structure": "a calculated one, made by putting other elements into a structure from the Materials Project or the Crystallography Open Database and relaxing it with the learned potential PET-OMat"}, "ground_state": {"method": "r²SCAN+rVV10", "program": "our DFT code", "energy_above_hull_meV_per_atom": 18, "magnetic_order": "none"}, "run_times": {"this_property": ["Our DFT code, r²SCAN+rVV10 single point with density of states (14 atoms, 96 k-points, 1,053-point k-mesh for the density of states): 17 s on 16 vCPUs (AMD EPYC)."]}}